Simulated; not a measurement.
{"formula": "YCo2", "space_group": "P6/mmm", "property": "orbital make-up of the electronic states", "method": {"name": "r²SCAN, with Löwdin's projections of the states", "program": "our DFT code", "known_error": "In our tests on 61 crystals, our DFT code and VASP agreed within 0.05 eV on a centre and 1 point on a share nine times in ten, but another choice of orbitals often changes a share by 10 to 60% of itself, and typically moves a centre by 0.1 eV, or by 0.3 for an early metal's d and 0.7 for a metal's p."}, "notes": ["Our DFT code projects the states on free atoms' orbitals, made orthogonal by Löwdin's method, and our own script averages over energy, so counts and shares are approximate.", "A shell's centre is the mean energy of the middle 80% of its filled states, over all its element's atoms, and its marks are the means around their 10% and 90% points. Its count includes its share of the bonds, so a formally empty shell has one too.", "Energies are from the Fermi level, and states are counted down to −12 eV, or −17 for Y 4d. A shell may have gaps between its marks, so its centre is a mean and needn't be a level. Weight in a distant band can pull a mark far out, and the centre too.", "Densities of states are of both spins, and are converged to about 5%, except beside narrow peaks and in dips. Those at the Fermi level are averaged over about 0.1 eV, so beside a steep edge they take in its tail.", "The rest of the states lies in shells that aren't named, such as most elements' outer s, or in no orbital, as between the atoms. Most metals' empty p shells aren't projected on, so their neighbours' counts and shares take in part of that weight.", "The d shell of Y is wide enough to take in part of the neighbours' states, so its weight in the filled states and at the Fermi level can be too high.", "The remaining notes are on the crystal's structure and ground state.", "r²SCAN puts the magnetic metals Cr, Fe and Co too low in energy beside many of their compounds, so one that has been made can seem unstable, most of all where that element is among its competing phases.", "r²SCAN can give a metal moments that are too large, or that the real one lacks, and can choose the wrong order."], "values": {"filled_shells": {"Y 4d": {"electrons_per_atom": 2.2, "centre_eV": -2.31, "lower_mark_eV": -4.2, "upper_mark_eV": -0.9}, "Co 3d": {"electrons_per_atom": 7.8, "centre_eV": -2.39, "lower_mark_eV": -3.9, "upper_mark_eV": -1.1}}, "states_at_the_fermi_level_per_eV_per_atom": 0.26, "mean_states_per_eV_per_atom_in_ranges_from_the_fermi_level": {"−1.5 to 0 eV": 0.99, "−0.3 to 0 eV": 0.31, "0 to 0.3 eV": 0.32, "0 to 1.5 eV": 0.92}, "shares_at_the_fermi_level_percent": {"Co 3d": 60, "Y 4d": 23, "the rest": 17}, "states_at_the_fermi_level_per_eV_per_atom_of_its_element": {"Y 4d": 0.18, "Co 3d": 0.24}}, "structure": {"cell": {"a": 3.881, "c": 4.041}, "sites": [["Y", "1a", 0, 0, 0], ["Co", "2d", "1/3", "2/3", 0.5]], "relaxed_in": "r²SCAN", "starting_structure": "a calculated one from the Alexandria database"}, "ground_state": {"method": "r²SCAN", "program": "our DFT code", "energy_above_hull_meV_per_atom": 23, "magnetic_order": "antiferromagnetic"}, "notes_on_the_results": {"notes": ["Within 1.5 eV of the Fermi level the density of states, per eV and atom and averaged over about 0.1 eV, is highest (2.71) at the lower end of that range. Within 1.5 eV of the Fermi level it is lowest (0.23) at +0.05 eV."]}, "run_times": {"this_property": ["Our DFT code, r²SCAN single point with density of states (6 atoms, 605 k-points, 3,200-point k-mesh for the density of states, spin-polarised): 12 s on 16 vCPUs (AMD EPYC)."]}}